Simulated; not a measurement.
{"fragment": "CH3CH(CH3)NC(CH3)NC(CH3)CH3", "formula": "C8H16N2", "face": "CoSi(100)", "about": "Part of a network of reactions for the thermal atomic layer deposition of CoSi on itself. The slab was cut from the crystal at rev-vdW-DF2's lattice (a = 4.419 Å), and is 7.5 Å thick, with its lowest 50% of atoms held and Co and Si outermost. In rev-vdW-DF2 it had the lowest surface energy, by only 1 to 3%, of 29 endings of 6 low-index faces that aren't polar, each in its smallest cell, at chemical potentials midway between those of the film's equilibria with its two neighbouring solids. In rev-vdW-DF2's tests of this slab with Cl, CO and an adatom, a finer k-mesh than the energies' moved an energy of adsorption by up to 0.008 eV (0.5%), a wider cell (where the site was the same) by 0.005 eV (0.3%), and more held layers by 0.01 eV (0.7%), where the percentages are of those energies' mean size. The clean slab has no moment in rev-vdW-DF2, but r²SCAN+rVV10 has a magnetic state that is 20 meV an atom lower, which isn't used.", "method": "Plane-wave PAW DFT. rev-vdW-DF2 made the structures and vibrations, from starts that learned potentials proposed, and r²SCAN+rVV10, optB88-vdW and RPBE are single points on those structures. optB88-vdW is close kin to rev-vdW-DF2, so their agreement shows little, and RPBE has no dispersion, so it binds large fragments too weakly. A star marks what is adsorbed. Each fragment is alone in its cell on a clean face, where a film that grows is crowded and rough. Energies are electronic, with no zero-point energy unless they say so. The slab is Co64Si64, with its lowest 64 atoms held, in a cell of 1.56 nm² by 25 Å, with a dipole correction. Its k-mesh is 2×2 shifted for structures and 2×2 shifted for energies, which are extrapolated from a Gaussian smearing of 0.2 eV. Each energy had a search for lower electronic states. rev-vdW-DF2's also tested for a magnet, and the other methods have spin only where it found one. Free molecules and solids were relaxed in rev-vdW-DF2 too, in cells and meshes of their own, and each method has one cutoff for them and the slab. Atoms count as bonded within 1.22 times the sum of their covalent radii plus 0.1 Å, and hollows of different stacking aren't told apart. Wavenumbers are with the slab held still, so by the reduced mass the stretch of a bond to one of its atoms is too low, by up to about half where that atom is much the lighter.", "search": "The learned potential PET-MAD relaxed 112 starts, which were made by docking it at random sites. It then tried 96 changes to the lowest. Another learned potential relaxed 144 more starts. DFT relaxed 4 of the proposed structures.", "known_errors": ["Against 9 binding energies of H, O and small molecules on Ru, Rh and Ir, derived from measurements, the mean absolute error was 0.33 eV (29% of the mean size) in rev-vdW-DF2, 0.49 (43%) in r²SCAN+rVV10, 0.33 (29%) in optB88-vdW and 0.29 (25%) in RPBE. In rev-vdW-DF2, all of them were too strong. RPBE's error is mostly that of NH₃ and two alkanes, which it binds too weakly or not at all. In rev-vdW-DF2, 7 differences between them of over 0.2 eV (0.61 on average) were 25% off, and 100% had the right sign. So rev-vdW-DF2 missed our pass mark (0.2 eV and 25%, with differences under 50% off and 85% right in sign). Trends between faces are barely tested. No measured case had a halogen, a precursor or a large ligand, or was on Mo or a compound.", "A random 75 early fragments were searched again, about three times as hard and from another seed. In rev-vdW-DF2 that found a state over 0.1 eV lower (3% of a mean formation energy) in 6 of them, by at most 0.8 eV. The larger ones among them had had about 50 to 65 starts on PET-MAD, where later ones have 112."], "first_starts_that_became_something_else_on_PET-MAD": {"cyclo[C(CH3)2N(CH(CH3)2)C(CH3)N]*": 1}, "adsorption_energy_eV": {"reaction": "CH3CH(CH3)NC(CH3)NC(CH3)CH3(g) → CH3CH(CH3)NC(CH3)NC(CH3)CH3*", "rev-vdW-DF2": -2.72, "r²SCAN+rVV10": -3.01, "optB88-vdW": -2.76, "RPBE": -0.62, "range": "2.39 eV, 105% of their mean size (0.29 eV without RPBE)", "signs": "agree"}, "formation_energy_eV": {"reaction": "8 CH4(g) + 2 NH3(g) → CH3CH(CH3)NC(CH3)NC(CH3)CH3* + 11 H2(g)", "rev-vdW-DF2": 5.18, "r²SCAN+rVV10": 5.93, "optB88-vdW": 5.02, "RPBE": 8.7, "range": "3.68 eV, 59% of their mean size (0.91 eV without RPBE)", "signs": "agree"}, "desorption": {"about": "Whole, by detailed balance with an ideal gas, assuming that every collision sticks with no barrier, on 15 sites a nm². It may react sooner. The adsorbate's atoms vibrate harmonically on a rigid slab, with imaginary modes and those under 50 cm⁻¹ raised to that, which understates the entropy of what is loosely bound.", "°C": [200, 300, 400], "rev-vdW-DF2_zero_point_change_on_adsorbing_eV": 0.05, "free_energy_of_adsorption_at_10_Pa_eV": {"rev-vdW-DF2": [-1.04, -0.69, -0.35], "r²SCAN+rVV10": [-1.33, -0.99, -0.64], "optB88-vdW": [-1.08, -0.74, -0.39]}, "log10_rate_constant_per_s": {"rev-vdW-DF2": [-7.2, -2.3, 1.2], "r²SCAN+rVV10": [-10.4, -4.9, -1.0], "optB88-vdW": [-7.7, -2.7, 0.8], "range": [3.2, 2.6, 2.2]}, "unbound_at_this_structure_or_too_weakly_bound_for_a_rate_in": ["RPBE"]}, "in_rev-vdW-DF2": {"bonded": "C to 1 Si; N to 1 Co; N to 1 Si; H to 1 Co", "bonds_to_the_slab_Å": {"C5–Si(s)": [2.0], "N10–Co(s)": [1.91], "N16–Si(s)": [1.86], "H26–Co(s)": [1.76]}, "own_bonds_Å": {"C1–C5": 1.53, "C5–C6": 1.53, "C5–N10": 1.49, "N10–C11": 1.33, "C11–C12": 1.51, "C11–N16": 1.36, "N16–C17": 1.48, "C17–C19": 1.53, "C17–C23": 1.53, "C23–H26": 1.14}, "bader_charge_e": -1.18, "bader_charges_e": {"C1": 0.01, "C5": -0.2, "C6": 0.02, "N10": -1.09, "C11": 1.0, "C12": 0.02, "N16": -1.36, "C17": 0.36, "C19": 0.01, "C23": -0.03}, "work_function_eV": {"clean": 4.79, "with_it": 3.81}, "d_band_centre_of_the_bonded_atoms_when_clean_eV": -1.05, "largest_move_of_a_slab_atom_Å": 0.24, "wavenumbers_cm-1": "62 74 86 108 132 143 173 181 192 216 221 231 243 259 280 329 352 394 415 445 457 501 531 547 572 683 778 809 858 876 913 917 927 976 990 1007 1038 1081 1095 1116 1132 1147 1166 1270 1292 1326 1339 1343 1356 1360 1367 1390 1404 1410 1416 1426 1430 1434 1436 1457 1478 1511 2464 2905 2917 2924 2951 2956 2963 2969 2971 2991 2993 2995 3001 3014 3038 3121", "poses_and_their_eV_above_it_on_the_structures_mesh": [["C to 1 Si; N to 1 Co; N to 1 Si; H to 1 Co", 0.0], ["C to 1 Co (×2); H to 1 Co; N to 1 Si; N to 1 Co", 0.05], ["C to 1 Co; N to 1 Si; N to 1 Co", 0.06]], "structure_Å": "C1 0.00 0.00 2.71; H2 0.06 -0.05 3.81; H3 -0.11 -1.02 2.31; H4 -0.93 0.54 2.47; C5 1.18 0.72 2.06; C6 1.54 2.02 2.78; H7 1.84 1.83 3.82; H8 2.37 2.54 2.27; H9 0.67 2.69 2.79; N10 2.39 -0.11 1.79; C11 2.90 -1.03 2.60; C12 2.61 -1.04 4.08; H13 3.54 -0.83 4.64; H14 1.90 -0.26 4.35; H15 2.23 -2.01 4.42; N16 3.76 -1.95 2.08; C17 4.56 -2.82 2.98; H18 4.56 -2.35 3.97; C19 3.96 -4.22 3.11; H20 4.54 -4.81 3.83; H21 3.97 -4.75 2.15; H22 2.92 -4.18 3.46; C23 6.02 -2.84 2.53; H24 6.66 -3.30 3.30; H25 6.41 -1.84 2.31; H26 6.17 -3.59 1.67; Si(s) 0.80 1.15 0.15; Co(s) 2.96 0.05 -0.03; Si(s) 3.99 -1.99 0.24; Co(s) 6.10 -3.07 -0.01"}, "run_times": ["a search for a fragment's poses with the learned potential PET-MAD (154 atoms): 1,346 s on 16 vCPUs (AMD EPYC).", "relaxations with a learned potential, and not DFT (154 atoms): 37 s on one shared H100.", "rev-vdW-DF2 relaxation of a slab, 5 runs (128 to 154 atoms): 64 to 666 s each on 16 vCPUs (AMD EPYC).", "rev-vdW-DF2 single point on a slab, with a search for lower electronic states, 4 runs (128 to 154 atoms): 55 to 1,913 s each on 16 vCPUs (AMD EPYC).", "r²SCAN+rVV10 single point on a slab, with a search for lower electronic states, 2 runs (128 to 154 atoms): 196 to 238 s each on 16 vCPUs (AMD EPYC).", "optB88-vdW single point on a slab, with a search for lower electronic states, 2 runs (128 to 154 atoms): 63 to 75 s each on 16 vCPUs (AMD EPYC).", "RPBE single point on a slab, with a search for lower electronic states, 2 runs (128 to 154 atoms): 44 to 53 s each on 16 vCPUs (AMD EPYC, Intel Xeon).", "rev-vdW-DF2 force constants of an adsorbate by finite differences in the DFT code, 5 runs (154 atoms): 1,018 to 1,632 s each on 16 vCPUs (AMD EPYC)."]}